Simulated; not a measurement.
{"formula": "La8As3Se5", "space_group": "R-3m", "property": "optical response and colour of a metal", "method": {"name": "r²SCAN+rVV10", "program": "dft", "known_error": "In our tests on 21 metals, its reflectance near 633 nm missed the measured one by 4 percentage points in the median, but by 19 to 28 in copper, TiN and AuAl₂, and in an earlier test by 38 in VN."}, "notes": ["The spectrum is that of independent particles, without local fields or spin–orbit coupling. The free electrons' damping isn't calculated, but taken as 0.1 eV. The transitions between bands are smeared by 0.1 eV, and their lifetimes, which would smooth peaks and dips, are left out.", "A reflectance is a flat surface's at normal incidence, and the colour is that of its mirror reflection in daylight. They and ε are means over polarisations. The film is free-standing and has that mean ε, and the sunlight is AM1.5G. The sphere is far smaller than the wavelength, and a value for a range is a mean over photon energy. The dip is the lowest clear local minimum from 390 to 750 nm, and its place is only rough.", "r²SCAN+rVV10 misplaces the f levels of La, so the transitions from or to them are unreliable.", "The lowest plasmon is taken as the first energy at which ε₁ rises through zero with an ε₂ under 2, or under 5 if that zero is sharp. The strongest peak of energy loss can lie far higher."], "values": {"unscreened_plasma_energy_of_free_electrons_eV": 4.13, "least_unscreened_plasma_energy_over_polarisations_eV": 4.0, "polarisation_of_plasmon_and_onset": "none, as they are those of the mean ε", "lowest_plasmon_eV": 1.61, "interband_onset_eV": null, "width_of_clear_window_above_plasmon_eV": 0.12, "reflectance_percent": {"450 nm": 24, "550 nm": 20, "633 nm": 11, "650 nm": 9}, "permittivity_at_633_nm": {"ε1": 3.4, "ε2": 1.4}, "dip_in_reflectance": {"wavelength_nm": 720, "reflectance_percent": 6}, "interband_ε2": {"0.5 eV": 6.1, "0.75 eV": 1.5, "1 eV": 0.67, "1.25 eV": 0.54, "1.5 eV": 0.56, "2 eV": 1.3, "3 eV": 4.5, "5 eV": 6.9}, "colour_CIELAB": {"L*": 51, "a*": -11, "b*": -9, "C*": 15}, "sunlight_absorbed_by_an_opaque_piece_percent": 55, "daylight_through_a_10_nm_film_percent": 72, "width_of_hyperbolic_range_eV": 0.0, "absorption_of_a_small_sphere_in_water_um2_per_um3": {"400 to 700 nm": 10, "700 to 1350 nm": 27}, "mean_interband_ε2_from_800_to_2500_nm": 1.3}, "structure": {"cell": {"a": 8.643, "c": 21.245}, "sites": [["La", "6c", 0, 0, 0.2471], ["La", "18h", 0.1646, 0.8354, 0.0856], ["As", "9d", 0.5, 0, 0.5], ["Se", "3a", 0, 0, 0], ["Se", "3b", 0, 0, 0.5], ["Se", "9e", 0.5, 0, 0]], "relaxed_in": "r²SCAN+rVV10", "starting_structure": "a guess, made by putting other elements into another crystal's structure, and relaxing or resizing it with learned potentials"}, "ground_state": {"method": "r²SCAN+rVV10", "program": "dft", "energy_above_hull_meV_per_atom": 1, "magnetic_order": "none"}, "notes_on_the_results": {"notes": ["The free electrons' plasma energy is 4.13 eV (4.2 across c and 4.0 along c). With the transitions between bands, the lowest plasmon lies at 1.61 eV, where the mean ε₁ rises through zero and ε₂, with the free electrons' part, is 1.1.", "Up to 8 eV, the mean ε₂ of the transitions between bands has local peaks of 4.8 at 2.7 eV and 9.0 at 5.6 eV. It is already over 1 at 0.3 eV, the lowest energy that is looked at, so no onset is given. But it falls under 1 higher up. Counting only energies below 5 eV, it stays there longest from 0.85 eV, and that stretch ends at 1.72 eV. It stays under 1 from the plasmon up to 1.72 eV, which is a clear window of 0.12 eV.", "Between 0.5 and 5 eV, a small sphere of it in water absorbs with its most prominent peak at 1.39 eV, where its cross-section for each volume is 130 μm² per μm³ and ε is −3.5 + 1.1i. The sphere's plasmon needs ε₁ near −3.5 and a small ε₂.", "From 6.68 eV to 6.85 eV, ε₁ is negative for one polarisation and positive for another. But to count as hyperbolic it has to be larger in size than ε₂ in both, and no such range is 0.05 eV wide. Within that stretch it comes nearest at 6.77 eV, where ε is −0.74 + 8.7i across c and 0.65 + 8.5i along c."]}, "run_times": {"this_property": ["r²SCAN+rVV10 single point with independent-particle optics (16 atoms, 5×5×5 k-mesh, 327 bands, k·p interpolation between the k-points): 80 s on 16 vCPUs (AMD EPYC)."]}}